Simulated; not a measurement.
{"formula": "Cs2CuAuF8", "space_group": "Immm", "property": "electric field gradients and quadrupole couplings", "method": {"name": "r²SCAN+U (U = 3 eV on Cu)", "program": "dft", "known_error": "These runs use the DFT code's usual PAW data, as the ground state did."}, "notes": ["The gradients are for atoms at rest. Vzz is the tensor's principal value of largest size. A coupling is the size of eQVzz/h, for the isotope's tabulated quadrupole moment Q (Stone, IAEA, INDC(NDS)-0833, 2021). A site's number counts its element's sites in the structure's order.", "Spin–orbit coupling is left out, which can move the gradients at and beside Au. In our tests it moved some heavy elements' by next to nothing, and Bi's in Bi₂Se₃ by over half.", "The remaining notes are on the crystal's structure and ground state.", "r²SCAN+U puts Cu's and Ag's filled d levels too high, so such a compound's gap is typically 1 to 2 eV too narrow, and can close.", "With spin–orbit coupling a gap in r²SCAN+U is usually too narrow, so it needn't be nearer the real one than the gap without."], "values": {"sites": {"Cs": {"Vzz_1e21_V_per_m2": -5.76, "asymmetry": 0.54, "isotope": "133Cs", "quadrupole_coupling_size_MHz": 0.478, "highest_NQR_line_MHz": 0.099}, "Cu": {"Vzz_1e21_V_per_m2": -22.1, "asymmetry": 0.03, "isotope": "63Cu", "quadrupole_coupling_size_MHz": 118, "highest_NQR_line_MHz": 58.8}, "Au": {"Vzz_1e21_V_per_m2": -13.3, "asymmetry": 0.31, "Vzz_axis": "along a", "isotope": "197Au", "quadrupole_coupling_size_MHz": 175, "highest_NQR_line_MHz": 89.0}, "F1": {"Vzz_1e21_V_per_m2": 22.8, "asymmetry": 0.01}, "F2": {"Vzz_1e21_V_per_m2": 22.0, "asymmetry": 0.02}, "F3": {"Vzz_1e21_V_per_m2": 21.3, "asymmetry": 0.13}}}, "structure": {"cell": {"a": 5.322, "b": 6.442, "c": 12.495}, "sites": [["Cs", "4i", 0, 0, 0.2196], ["Cu", "2b", 0, 0.5, 0.5], ["Au", "2d", 0.5, 0, 0.5], ["F", "4g", 0, 0.2008, 0], ["F", "4j", 0.5, 0, 0.345], ["F", "8l", 0, 0.3093, 0.3993]], "relaxed_in": "r²SCAN+U (U = 3 eV on Cu)", "starting_structure": "a calculated one, made by putting other elements into a structure from the Materials Project or the Crystallography Open Database and relaxing it with the learned potential PET-OMat"}, "ground_state": {"method": "r²SCAN+U", "program": "dft", "energy_above_hull_meV_per_atom": 35, "magnetic_order": "none"}, "notes_on_the_results": {"notes": ["By Löwdin's projections in the DFT code, Au's d orbitals hold 8.83 electrons, and dxy + dx²−y² − (dxz + dyz)/2 − dz² is −0.88, with z along the axis of Vzz. These counts move charge from anions to cations, so they compare only between sites with like neighbours, and to about 0.03 electron. A positive imbalance makes Vzz more positive, but uneven p orbitals, which aren't counted, often outweigh it.", "The gradient at Au is less sure than the known error says. Those of linear gold(I) were 11 to 38% too small, and those of square-planar gold(III) up to 1.9 mm/s off, most of all where the measured one is near zero."]}, "run_times": {"this_property": ["r²SCAN+U single point with electric field gradients (12 atoms, 200 k-points): 32 s on 4 vCPUs (Intel Xeon).", "r²SCAN+U single point (12 atoms, 200 k-points): 39 s on 4 vCPUs (Intel Xeon).", "Together these used 4.7 vCPU-minutes."]}}